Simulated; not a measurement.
{"formula": "La2ZnRhO6", "space_group": "R-3", "property": "Bader charges", "method": {"name": "r²SCAN, with Bader's analysis of the density", "program": "our DFT code", "known_error": "In our tests on over 100 crystals, our DFT code's and VASP's mean charges of an element differed by 0.01 e in the median, and by about 0.3 e at most, in perchlorates, where our DFT code's match a calculation with all the electrons."}, "notes": ["A Bader charge is not an oxidation state: in a salt it's usually smaller, and in an alloy it also counts how the atoms share the space.", "Our own script averages the atoms' charges, and gives any maximum of the density on a bond between two like atoms of a non-metal or metalloid to those atoms.", "Electrons between the atoms, as in an electride, count as an atom's unless the density has a maximum there.", "The remaining notes are on the crystal's structure and ground state.", "Without a U, r²SCAN can turn an insulating oxide or halide with moments into a metal.", "r²SCAN can give a metal moments that are too large, or that the real one lacks, and can choose the wrong order."], "caution": "The crystal's structure or ground state is in some doubt; see the notes after the results.", "values": {"mean_charges_e": {"La": 2.16, "Zn": 1.4, "Rh": 1.57, "O": -1.21}, "mean_basin_volumes_Å3": {"La": 17.7, "Zn": 8.0, "Rh": 10.5, "O": 11.6}}, "structure": {"cell": {"a": 5.674, "c": 13.287}, "sites": [["La", "6c", 0, 0, 0.2509], ["Zn", "3a", 0, 0, 0], ["Rh", "3b", 0, 0, 0.5], ["O", "18f", 0.007, 0.4244, 0.2494]], "relaxed_in": "r²SCAN", "starting_structure": "a calculated one from the Alexandria database"}, "ground_state": {"method": "r²SCAN", "program": "our DFT code", "energy_above_hull_meV_per_atom": 12, "magnetic_order": "ferromagnetic", "kind_of_order_is_decided_in_this_method": false}, "notes_on_the_results": {"notes": ["The remaining notes are on the crystal's structure and ground state.", "The crystal lies 12 meV per atom above another structure of this formula, a measured one (COD 1521887) in space group P2_1/c.", "The magnetic order is undecided, since the lowest states are too close to rank with confidence.", "A distortion to a lower symmetry strains the crystal by up to 0.9% and shifts atoms by up to 0.05 Å, which is averaged out in the structure that is given.", "The ground state leaves out spin–orbit coupling, which is strong on Rh, and can change or remove the moments, and with them the order and any gap."]}, "run_times": {"this_property": ["Our DFT code, r²SCAN single point with Bader charges (10 atoms, 9×9×9 k-mesh, spin-polarised): 1.8 min on 16 vCPUs (Intel Xeon)."]}}